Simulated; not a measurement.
{"formula": "YScRu", "space_group": "I4mm", "property": "plasma frequency and Fermi velocity", "method": {"name": "r²SCAN", "program": "The DFT code and BoltzTraP2 26.3.1", "known_error": "In our tests on 28 metals, its plasma frequencies missed the measured ones by 13% in the median and were mostly too high, most of all in the magnets Fe and FeSn, at 1.7 and 2.6 times the measured."}, "notes": ["BoltzTraP2 interpolated the bands from 5061 irreducible k-points. The sums over the Fermi surface are at 300 K, without spin–orbit coupling. The plasma frequency is Drude's, unscreened. All electrons are taken to have one mean free path λ, which isn't calculated. Correlations that make electrons heavier are left out."], "caution": "The crystal's structure or ground state is in some doubt; see the notes after the results.", "structure": {"cell": {"a": 3.312, "c": 12.3}, "sites": [["Y", "2a", 0, 0, 0], ["Sc", "2a", 0, 0, 0.2573], ["Ru", "2a", 0, 0, 0.6419]], "relaxed_in": "r²SCAN", "starting_structure": "a calculated one from the Alexandria database"}, "values": {"plasma_frequency_eV": 3.0, "rms_fermi_velocity_1e5_m_per_s": 4.51, "resistivity_times_mean_free_path_1e-16_ohm_m2": 26.4, "lowest_plasma_frequency_eV": 2.17, "highest_plasma_frequency_eV": 4.19, "resistivity_times_mean_free_path_along_best_axis_1e-16_ohm_m2": 14.8, "resistivity_times_mean_free_path_along_worst_axis_1e-16_ohm_m2": 43.5}, "ground_state": {"method": "r²SCAN", "program": "dft", "energy_above_hull_meV_per_atom": 51, "magnetic_order": "none"}, "notes_on_the_results": {"notes": ["The plasma frequency is 2.17 eV in the ab plane and 4.19 along c, with a root mean square of 3.00. On their own k-mesh, these sums have 0.38 states per eV and atom at the Fermi level.", "The resistivity times λ is 43.5 × 10⁻¹⁶ Ω m² in the ab plane and 14.8 along c, with a harmonic mean of 26.4.", "The remaining notes are on the crystal's structure and ground state.", "Another structure of this formula, one from Alexandria in space group P-62m, lies 8 meV per atom below the crystal."]}, "run_times": {"this_property": ["r²SCAN single point with band energies, 7 runs (3 atoms, 800 k-points): from 12 s (bands at 108 k-points) to 25 s (bands at 320 k-points) on 4 vCPUs (Intel Xeon), summing to 2.1 min.", "r²SCAN single point with band energies, 3 runs (3 atoms, 800 k-points): from 8 s (bands at 2,531 k-points) to 36 s (bands at 1,826 k-points) on 16 vCPUs, summing to 52 s.", "BoltzTraP2, band interpolation and Boltzmann transport, 4 runs (3 atoms): from 4 s (3 bands, 108 irreducible k-points) to 23 s (4 bands, 1,826 irreducible k-points) on 4 vCPUs (Intel Xeon), summing to 38 s.", "BoltzTraP2, band interpolation and Boltzmann transport (3 atoms, 4 bands, 5,061 irreducible k-points): 1.7 min on 32 vCPUs (Intel Xeon).", "Together these used 80 vCPU-minutes."]}}